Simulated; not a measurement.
{"material": "amorphous SiO₂/largely crystalline HfO₂ with an oxide layer of 75% Ce and 25% Sc", "family": "dipole layers between amorphous silica and largely crystalline hafnia", "design": {"dopant": "Ce", "codopant": "Sc", "share": 25}, "added_cations_1e14_per_cm2": {"Ce": 5.44, "Sc": 1.81}, "method": "Learned potentials made this structure. NEP89 quenched the two films, and PET-MAD relaxed them, and then, with every mass set to 25 u, melted the middle of the stack at 5000 K, held it at 3200 K for 4.5 ps, cooled it to 1400 K in 9 ps and then to 100 K, and relaxed it. r²SCAN at 500 eV (PAW, Γ point, dipole correction) then relaxed it for up to 12 steps, towards 0.12 eV/Å. Atoms tagged 0 stayed where the potentials put them, and those tagged 2 moved as one body. The undoped stacks' and crystalline oxides' values were calculated beforehand in the DFT code, with the same PAW files. A threshold shift is the vacuum step of a blank, which is the same stack with a layer of HfO₂, less this stack's.", "check_against_measurements": "This method missed its check: for six elements, differences between mean shifts were 0.32 V off, where 0.25 was allowed and predicting no change gives 0.44. That supports a large change's direction, and not its size. The other quantities are unchecked. No measured shift was compared for Ce. Measured with Sc alone, in other stacks: −0.05 V for a whole film of its oxide, with fixed charge taken out (Adachi et al., ECS Transactions 11(4), 157, 2007).", "limits": "There is no silicon channel, gate metal or fixed charge, and the layer was put at the interface by hand. The potentials have no explicit long-range electrostatics. PET-MAD's energies favour large dipoles more than r²SCAN's do, so it probably exaggerates differences between layers. The slab's free faces can set its gap. The melt's height is fixed by an assumed volume for each oxide, which the added thickness mostly repeats.", "note": "This is one small glass. Its step scatters from glass to glass by 0.6 to 1.2 V, depending on the layer, so only the mean of many is a prediction. A state's shares are as the DFT code divides it among the atoms, and another division would give other shares.", "zero_of_the_shifts": "The blank only adds HfO₂ to HfO₂, which should shift nothing, yet its vacuum step lies 0.26 ± 0.05 V from that of the stack with no layer, for an unknown cause. So the zero of these shifts is unsure by about that much, and those from the blank were mostly more negative than the measured ones.", "threshold_shift_of_all_cells_V": {"mean": -0.376, "standard_error": 0.057, "cells": 125, "mean_from_the_stack_with_no_layer": -0.111}, "r2SCAN": {"vacuum_step_hafnia_less_silica_eV": -1.649, "slab_gap_eV": 1.743, "highest_filled_state_shares": {"Si": 0.01, "O": 0.92, "Hf": 0.01, "Ce": 0.05, "Sc": 0.01}, "lowest_empty_state_shares": {"Si": 0.0, "O": 0.04, "Hf": 0.0, "Ce": 0.96, "Sc": 0.0}, "threshold_shift_V": -0.183, "largest_force_left_eV_per_angstrom": 0.41, "dopants": {"Ce": {"effective_coordination_number": 4.86, "oxygen_bond_angstrom": 2.21, "share_of_its_oxygens_on_Si": 0.67, "share_of_its_oxygens_on_Hf": 0.21}, "Sc": {"effective_coordination_number": 5.44, "oxygen_bond_angstrom": 2.116, "share_of_its_oxygens_on_Si": 0.27, "share_of_its_oxygens_on_Hf": 0.73}}, "Si_O_Si_bridges": 37, "oxygens_on_one_Si": 22, "O_O_bonds": 0}, "structure_from_the_learned_potentials": {"cell_angstrom": [10.5, 10.5, 29.0], "elements": "Si O O O O Si O Si O O O O O O O O Si O O O O Si Si O Si Si Si Si O O O O O O O O O Si O O O Si Si O O O Si O Si Si Si Si O O Si O O O O O O O Si Si O O Si Si O Si O O Hf O O O Hf O O Hf O Hf Hf Hf O O O Hf Hf Hf O O O O O O O O O O O Hf O Hf Hf O O O Hf Hf O Hf O Hf O O O O O Hf Hf O O O O O Hf O O O O Hf Hf O Hf O O O O O O O Hf Hf O O O Ce Ce O O O O O Sc Ce O O Ce Sc Ce O Ce O O O O", "tags": "11111001100110100000000001110111011111111100100110011011011010110000000121211111112121121212121212212222112111111121222221222111221221112222122211111111111111111111111", "positions_angstrom": [[2.292, 0.206, 11.599], [3.05, 1.731, 11.768], [9.174, 6.723, 13.0], [5.956, 10.231, 16.887], [4.165, 0.432, 10.122], [8.188, 0.898, 6.752], [1.486, 5.811, 5.103], [4.427, 1.849, 10.887], [0.966, 1.106, 18.04], [5.612, 6.841, 7.099], [10.018, 4.666, 8.362], [7.766, 1.415, 10.303], [6.948, 3.823, 10.999], [2.063, 1.444, 7.723], [7.514, 7.287, 10.953], [3.98, 1.221, 5.774], [5.26, 0.381, 6.345], [0.76, 6.857, 7.418], [5.217, 0.581, 7.945], [10.128, 4.132, 5.856], [8.543, 2.496, 7.078], [6.962, 6.324, 7.898], [1.515, 7.2, 6.012], [6.756, 0.891, 5.94], [4.861, 9.972, 9.054], [5.414, 3.291, 15.428], [8.717, 0.419, 9.502], [10.226, 1.117, 16.959], [9.312, 0.175, 5.777], [8.868, 4.586, 18.032], [4.679, 5.522, 11.096], [3.425, 2.746, 20.188], [3.102, 7.544, 6.226], [6.879, 8.159, 13.385], [8.769, 9.451, 10.199], [3.082, 9.374, 12.056], [6.158, 9.29, 9.782], [3.868, 6.059, 15.281], [1.595, 0.156, 10.094], [10.068, 1.288, 9.218], [6.311, 5.369, 9.059], [7.163, 2.295, 11.508], [1.259, 4.335, 5.816], [4.125, 8.691, 8.36], [1.617, 5.724, 9.694], [7.865, 5.227, 7.032], [2.407, 1.551, 6.092], [4.664, 2.046, 14.638], [10.334, 7.866, 13.186], [0.943, 5.465, 8.239], [9.067, 4.085, 7.111], [7.541, 8.433, 9.812], [3.637, 1.048, 18.232], [0.387, 9.993, 7.642], [7.565, 6.998, 12.554], [4.676, 3.178, 9.979], [1.448, 0.438, 5.396], [1.367, 0.422, 12.976], [4.542, 9.717, 14.685], [7.754, 7.709, 8.331], [8.162, 2.246, 12.77], [8.077, 10.421, 8.097], [5.646, 4.53, 10.278], [10.015, 4.204, 16.859], [0.643, 8.482, 5.459], [5.111, 9.277, 6.02], [0.287, 9.986, 6.019], [4.492, 8.036, 6.904], [2.027, 2.975, 5.359], [0.948, 0.635, 8.643], [1.867, 4.512, 7.319], [2.218, 4.386, 12.828], [8.414, 9.857, 22.359], [8.68, 2.854, 20.058], [4.534, 9.85, 23.845], [0.376, 8.023, 14.72], [10.106, 1.018, 19.831], [9.633, 9.276, 12.777], [8.726, 6.273, 20.129], [4.372, 0.701, 16.21], [6.277, 8.067, 18.176], [4.821, 8.063, 19.79], [0.58, 1.096, 23.456], [2.287, 9.709, 18.368], [7.299, 1.108, 22.076], [8.824, 8.247, 18.377], [8.049, 6.865, 16.435], [5.831, 1.103, 23.469], [7.471, 6.461, 18.404], [3.172, 6.341, 22.365], [3.439, 9.878, 20.2], [1.725, 9.843, 23.883], [6.008, 6.421, 20.036], [4.534, 6.345, 23.846], [3.453, 6.369, 20.245], [1.726, 6.341, 23.884], [0.031, 2.63, 13.946], [6.979, 6.357, 23.897], [1.729, 2.842, 23.882], [0.753, 6.261, 19.71], [4.584, 4.601, 21.881], [0.582, 8.094, 23.46], [4.58, 1.098, 21.884], [0.581, 4.594, 23.459], [2.359, 2.847, 18.364], [3.513, 6.8, 13.836], [4.537, 2.853, 23.838], [7.065, 5.526, 13.008], [7.178, 3.058, 18.482], [10.228, 8.051, 19.757], [2.575, 6.281, 16.208], [4.908, 1.113, 19.859], [6.938, 3.683, 15.036], [10.144, 4.567, 19.787], [9.827, 1.108, 21.872], [5.158, 6.796, 15.893], [9.831, 8.102, 21.876], [4.584, 8.093, 21.887], [9.784, 9.857, 23.83], [5.83, 4.603, 23.471], [8.417, 6.357, 22.365], [2.475, 2.466, 16.231], [7.302, 8.105, 22.079], [6.98, 2.855, 23.891], [6.976, 9.855, 23.888], [5.904, 3.063, 20.021], [4.792, 4.78, 19.772], [5.95, 9.768, 20.034], [2.053, 1.094, 22.068], [9.785, 6.352, 23.838], [9.697, 2.62, 16.623], [8.415, 2.858, 22.36], [3.17, 9.844, 22.366], [8.68, 9.971, 20.264], [7.336, 9.824, 18.521], [9.907, 4.984, 15.497], [9.828, 4.605, 21.875], [2.057, 8.092, 22.075], [7.302, 4.61, 22.08], [2.053, 4.593, 22.07], [0.765, 2.845, 19.839], [9.787, 2.853, 23.832], [5.833, 8.101, 23.474], [3.17, 2.845, 22.361], [1.148, 7.473, 12.345], [3.394, 4.58, 18.31], [9.069, 0.623, 18.011], [2.694, 8.867, 14.224], [6.449, 8.409, 15.496], [0.769, 9.84, 19.908], [2.691, 9.987, 16.366], [0.833, 4.392, 17.795], [0.027, 0.237, 15.695], [4.294, 4.468, 15.103], [2.29, 6.389, 18.182], [2.292, 2.813, 14.139], [5.561, 2.612, 16.912], [6.271, 4.819, 18.197], [2.655, 6.065, 11.602], [9.642, 8.143, 16.371], [8.567, 4.321, 13.864], [5.702, 1.698, 11.864], [9.724, 0.656, 13.679], [3.472, 8.083, 18.298], [6.666, 1.192, 18.79], [0.866, 8.189, 17.925], [8.313, 9.42, 15.69]]}, "structure_after_r2SCAN": {"cell_angstrom": [10.5, 10.5, 29.0], "elements": "Si O O O O Si O Si O O O O O O O O Si O O O O Si Si O Si Si Si Si O O O O O O O O O Si O O O Si Si O O O Si O Si Si Si Si O O Si O O O O O O O Si Si O O Si Si O Si O O Hf O O O Hf O O Hf O Hf Hf Hf O O O Hf Hf Hf O O O O O O O O O O O Hf O Hf Hf O O O Hf Hf O Hf O Hf O O O O O Hf Hf O O O O O Hf O O O O Hf Hf O Hf O O O O O O O Hf Hf O O O Ce Ce O O O O O Sc Ce O O Ce Sc Ce O Ce O O O O", "tags": "11111001100110100000000001110111011111111100100110011011011010110000000121211111112121121212121212212222112111111121222221222111221221112222122211111111111111111111111", "positions_angstrom": [[2.022, 0.62, 11.617], [2.95, 2.017, 11.55], [9.16, 7.016, 12.922], [6.134, 10.762, 16.635], [4.123, 0.405, 10.117], [8.188, 0.898, 6.752], [1.486, 5.811, 5.103], [4.37, 1.876, 10.767], [0.818, 1.71, 17.95], [5.612, 6.841, 7.099], [10.018, 4.666, 8.362], [7.758, 1.468, 10.309], [6.9, 3.875, 11.096], [2.063, 1.444, 7.723], [7.496, 7.342, 10.893], [3.98, 1.221, 5.774], [5.26, 0.381, 6.345], [0.76, 6.857, 7.418], [5.217, 0.581, 7.945], [10.128, 4.132, 5.856], [8.543, 2.496, 7.078], [6.962, 6.324, 7.898], [1.515, 7.2, 6.012], [6.756, 0.891, 5.94], [4.861, 9.972, 9.054], [5.255, 3.682, 15.308], [8.706, 0.465, 9.493], [10.103, 1.728, 16.834], [9.312, 0.175, 5.777], [8.677, 5.238, 17.911], [4.605, 5.462, 11.049], [3.257, 3.345, 20.015], [3.102, 7.544, 6.226], [6.948, 8.582, 13.199], [8.77, 9.493, 10.17], [2.757, 9.916, 12.408], [6.159, 9.32, 9.778], [3.882, 6.469, 15.179], [1.551, 0.209, 10.098], [10.055, 1.32, 9.175], [6.33, 5.376, 9.067], [7.058, 2.304, 11.502], [1.259, 4.335, 5.816], [4.125, 8.691, 8.36], [1.602, 5.736, 9.688], [7.865, 5.227, 7.032], [2.407, 1.551, 6.092], [4.408, 2.427, 14.616], [10.354, 8.125, 13.046], [0.943, 5.465, 8.239], [9.067, 4.085, 7.111], [7.55, 8.485, 9.763], [3.517, 1.601, 18.032], [0.387, 9.993, 7.642], [7.555, 7.284, 12.506], [4.767, 3.151, 9.825], [1.448, 0.438, 5.396], [0.908, 1.189, 12.687], [4.551, 10.02, 14.71], [7.754, 7.709, 8.331], [7.95, 2.239, 12.828], [8.077, 10.421, 8.097], [5.633, 4.525, 10.248], [9.817, 4.82, 16.744], [0.643, 8.482, 5.459], [5.111, 9.277, 6.02], [0.287, 9.986, 6.019], [4.492, 8.036, 6.904], [2.027, 2.975, 5.359], [0.948, 0.635, 8.643], [1.867, 4.512, 7.319], [1.988, 4.668, 12.869], [8.223, 10.464, 22.202], [8.515, 3.436, 19.89], [4.342, 10.457, 23.688], [0.322, 8.454, 14.594], [9.927, 1.636, 19.685], [9.763, 9.534, 12.532], [8.532, 6.891, 19.998], [4.406, 1.066, 16.11], [6.101, 8.656, 18.068], [4.648, 8.654, 19.643], [0.388, 1.703, 23.299], [2.122, 10.339, 18.248], [7.108, 1.715, 21.919], [8.662, 8.821, 18.209], [7.915, 7.45, 16.312], [5.64, 1.71, 23.313], [7.271, 7.034, 18.296], [2.98, 6.948, 22.208], [3.246, 10.5, 20.044], [1.533, 10.45, 23.727], [5.819, 6.993, 19.902], [4.342, 6.952, 23.69], [3.263, 6.975, 20.065], [1.535, 6.948, 23.727], [-0.37, 3.162, 13.883], [6.788, 6.964, 23.741], [1.538, 3.449, 23.726], [0.573, 6.897, 19.585], [4.392, 5.208, 21.725], [0.39, 8.701, 23.304], [4.388, 1.705, 21.727], [0.39, 5.2, 23.302], [2.15, 3.483, 18.214], [3.577, 7.126, 13.694], [4.345, 3.46, 23.682], [6.95, 5.896, 13.041], [7.002, 3.629, 18.317], [10.046, 8.671, 19.616], [2.575, 6.961, 16.015], [4.743, 1.723, 19.709], [6.775, 3.94, 14.858], [9.965, 5.199, 19.649], [9.635, 1.715, 21.715], [5.167, 7.204, 15.794], [9.64, 8.709, 21.72], [4.393, 8.7, 21.73], [9.593, 10.464, 23.673], [5.639, 5.21, 23.315], [8.226, 6.964, 22.208], [2.03, 3.224, 16.161], [7.11, 8.712, 21.922], [6.788, 3.461, 23.735], [6.785, 10.461, 23.732], [5.736, 3.649, 19.86], [4.608, 5.354, 19.61], [5.758, 10.362, 19.911], [1.862, 1.7, 21.911], [9.594, 6.958, 23.681], [9.469, 3.22, 16.652], [8.224, 3.464, 22.204], [2.978, 10.451, 22.21], [8.528, 10.556, 20.119], [7.187, 10.395, 18.435], [9.682, 5.523, 15.351], [9.637, 5.212, 21.719], [1.866, 8.699, 21.918], [7.11, 5.217, 21.924], [1.862, 5.2, 21.913], [0.583, 3.477, 19.692], [9.596, 3.46, 23.675], [5.641, 8.708, 23.317], [2.978, 3.452, 22.204], [1.176, 7.63, 12.297], [3.212, 5.2, 18.142], [8.968, 1.096, 17.828], [2.626, 9.067, 14.387], [6.415, 8.852, 15.289], [0.594, 10.435, 19.755], [2.6, 10.543, 16.208], [0.629, 5.077, 17.684], [0.1, 1.002, 15.525], [4.178, 4.88, 15.069], [2.134, 7.007, 18.067], [1.818, 3.015, 14.094], [5.43, 3.084, 16.82], [6.08, 5.391, 18.044], [2.627, 6.166, 11.574], [9.575, 8.577, 16.251], [8.464, 4.53, 13.678], [5.594, 1.698, 11.808], [9.398, 0.739, 13.689], [3.305, 8.708, 18.142], [6.525, 1.759, 18.678], [0.713, 8.771, 17.744], [8.476, 9.908, 15.278]]}, "run_times": ["melt and quench of 2 cells with the learned potential PET-MAD, 64 runs (167 atoms): 2,553 to 7,236 s each on 4 vCPUs (AMD EPYC, Intel Xeon).", "r²SCAN relaxation, 128 runs (167 atoms): 514 to 8,829 s each on 16 vCPUs (AMD EPYC, Intel Xeon).", "HSE06 single point, 4 runs (167 atoms): 463 to 1,348 s each on 16 vCPUs (AMD EPYC, Intel Xeon)."]}